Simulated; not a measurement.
{"formula": "ZnInAlO4", "space_group": "Cmcm", "property": "surface energy and band edges", "of": {"face": "(0 0 1)", "termination": "half a plane of In, with O at 0.14 Å beneath it as cut"}, "method": {"name": "r²SCAN on a slab, with HSE06 for the band edges that are marked so", "program": "dft", "known_error": "In our tests on ten faces, ionisation energies were on average 0.4 eV off in HSE06 and 0.8 in r²SCAN, and up to 1.1 and 1.7 too low (MgO), and seven faces' affinities 0.3 and 0.4 eV off on average, and up to 0.9 and 1.2; the surface energy is untested."}, "notes": ["The band edges are the crystal's own, and leave out the face's states in the gap.", "The cut leaves half of one plane on each side, and a face that ends in a whole plane can have very different values.", "The cut breaks 11.8 In–O (2.12 to 2.21 Å) and 7.9 Zn–O (1.91 Å) bonds per nm², for the two new faces together.", "The slab is bare and stoichiometric. A learned potential (PET-OMat) chose its cut and starting positions, from which r²SCAN relaxed it, with its middle held. A reconstruction may have been missed.", "The remaining notes are on the crystal's structure and ground state.", "The gap of an oxide of Zn, Cd, In or tetravalent Sn in r²SCAN is often half the real one."], "caution": "Some of these results are doubtful; see the notes after them.", "values": {"surface_energy_J_per_m2": 1.62, "ionisation_energy_eV": 5.95, "electron_affinity_eV": 3.73, "ionisation_energy_hse06_eV": 6.71, "electron_affinity_hse06_eV": 3.37, "gap_at_face_eV": 1.91, "empty_surface_states_below_conduction_bottom_eV": 0.31, "tensile_surface_stress_averaged_over_directions_N_per_m": 0.1, "outer_atoms_move_out_from_slab_middle_A": {"In": -0.27}}, "structure": {"cell": {"a": 5.771, "b": 8.797, "c": 6.348}, "sites": [["Zn", "4c", 0, 0.3353, 0.25], ["In", "4a", 0, 0, 0], ["Al", "4c", 0, 0.6494, 0.25], ["O", "8f", 0, 0.2409, 0.5213], ["O", "8g", 0.2355, 0.5143, 0.25]], "relaxed_in": "r²SCAN", "starting_structure": "a calculated one from the Alexandria database", "slab": {"atoms": 84, "thickness_A": 19.0, "surface_cell": {"a": 5.26, "b": 9.71, "gamma": 96.3}}}, "ground_state": {"method": "r²SCAN", "program": "dft", "energy_above_hull_meV_per_atom": 92, "magnetic_order": "none"}, "notes_on_the_results": {"notes": ["Relaxing moves O atoms by up to 1.5 Å, so the values are of a face that has rearranged, and may no longer end as it was cut."]}, "run_times": {"this_property": ["The learned potential PET-OMat, first guess at the structure, which DFT may not use (14 atoms): 8 s on 4 vCPUs (Intel Xeon).", "The learned potential PET-OMat, screening and relaxations of candidate slabs, 3 runs (at most 128 atoms): from 2.0 min (1 face) to 14 min (13 faces) on 16 vCPUs (AMD EPYC), summing to 18 min.", "r²SCAN relaxation in a fixed cell, 6 runs (cell with vacuum): from 15 s (42 atoms, 12 k-points, 6 steps) to 35 s (84 atoms, 8 k-points, 6 steps) on 16 vCPUs (AMD EPYC), summing to 2.1 min.", "r²SCAN single point, 6 runs (cell with vacuum): from 11 s (56 atoms, 6 k-points) to 60 s (84 atoms, 12 k-points) on 16 vCPUs, summing to 2.6 min.", "r²SCAN single point, 6 runs: from 9 s (14 atoms, 80 k-points) to 39 s (42 atoms, 16 k-points, cell with vacuum) on 4 vCPUs (AMD EPYC), summing to 1.8 min.", "r²SCAN single point with band energies, 3 runs (bands at 22 k-points, cell with vacuum): from 33 s (70 atoms, 16 k-points) to 42 s (84 atoms, 12 k-points) on 16 vCPUs (AMD EPYC), summing to 1.9 min.", "r²SCAN single point with band energies, 2 runs (14 atoms, bands at 1 k-point): 5 s (64 k-points) and 5 s (48 k-points) on 4 vCPUs (AMD EPYC).", "HSE06 single point (14 atoms, 64 k-points): 12 s on 16 vCPUs (AMD EPYC).", "HSE06 single point, 3 runs (6 k-points, cell with vacuum): from 2.5 min (42 atoms) to 6.3 min (56 atoms) on 16 vCPUs (AMD EPYC), summing to 12 min.", "Together these used 10 vCPU-hours.", "These runs were for 3 cuts of its faces together."]}}